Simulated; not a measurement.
{"formula": "Zr2Pt9Al", "space_group": "P4/mmm", "property": "plasma frequency and Fermi velocity", "method": {"name": "r²SCAN", "program": "The DFT code and BoltzTraP2 26.3.1", "known_error": "In our tests on 28 metals, its plasma frequencies missed the measured ones by 13% in the median and were mostly too high, most of all in the magnets Fe and FeSn, at 1.7 and 2.6 times the measured."}, "notes": ["BoltzTraP2 interpolated the bands from 702 irreducible k-points. The sums over the Fermi surface are at 300 K, without spin–orbit coupling. The plasma frequency is Drude's, unscreened. All electrons are taken to have one mean free path λ, which isn't calculated. Correlations that make electrons heavier are left out."], "values": {"plasma_frequency_eV": 2.76, "rms_fermi_velocity_1e5_m_per_s": 3.79, "resistivity_times_mean_free_path_1e-16_ohm_m2": 27.5, "lowest_plasma_frequency_eV": 2.47, "highest_plasma_frequency_eV": 2.89, "resistivity_times_mean_free_path_along_best_axis_1e-16_ohm_m2": 25.0, "resistivity_times_mean_free_path_along_worst_axis_1e-16_ohm_m2": 34.5}, "structure": {"cell": {"a": 3.988, "c": 11.889}, "sites": [["Zr", "2g", 0, 0, 0.3281], ["Pt", "1c", 0.5, 0.5, 0], ["Pt", "2e", 0, 0.5, 0.5], ["Pt", "2h", 0.5, 0.5, 0.3303], ["Pt", "4i", 0, 0.5, 0.1608], ["Al", "1a", 0, 0, 0]], "relaxed_in": "r²SCAN", "starting_structure": "a calculated one from the Alexandria database"}, "ground_state": {"method": "r²SCAN", "program": "dft", "energy_above_hull_meV_per_atom": 0, "magnetic_order": "none"}, "notes_on_the_results": {"notes": ["The plasma frequency is 2.89 eV in the ab plane and 2.47 along c, with a root mean square of 2.76. On their own k-mesh, these sums have 0.32 states per eV and atom at the Fermi level.", "The resistivity times λ is 25.0 × 10⁻¹⁶ Ω m² in the ab plane and 34.5 along c, with a harmonic mean of 27.5."]}, "run_times": {"this_property": ["r²SCAN single point with band energies (12 atoms, 256 k-points, bands at 50 k-points): 18 s on 4 vCPUs (AMD EPYC).", "r²SCAN single point with band energies, 6 runs (12 atoms, 256 k-points): from 13 s (bands at 270 k-points) to 30 s (bands at 320 k-points) on 16 vCPUs (AMD EPYC), summing to 2.2 min.", "BoltzTraP2, band interpolation and Boltzmann transport, 4 runs (12 atoms, 9 bands): from 3 s (50 irreducible k-points) to 7 s (702 irreducible k-points) on 4 vCPUs (Intel Xeon), summing to 18 s.", "Together these used 38 vCPU-minutes."]}}